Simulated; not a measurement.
{"formula": "Ba2La2MgTi3O12", "space_group": "R-3m", "property": "refractive index and optical absorption", "method": {"name": "r²SCAN by independent particles, moved to HSE06's gap, without excitons, local fields, phonons or spin–orbit coupling", "program": "dft", "known_error": "In our tests on 54 crystals with direct gaps over 1.2 eV, it missed the refractive index measured below the gap by 3% on average, while Abbe numbers were about a quarter too high, and absorption near the edge was often only half the measured."}, "notes": ["r²SCAN misplaces the f levels of La, so the transitions from or to them are unreliable.", "The onsets share the error of HSE06's gap. In our tests on 25 oxides of early transition metals to which it gave 2 to 4 eV, HSE06 missed the measured gap, mostly an edge of absorption, by 0.4 eV on average, and was usually too wide.", "The remaining notes are on the crystal's structure and ground state.", "The gap in r²SCAN is typically 20 to 30% too narrow, by our tests."], "structure": {"cell": {"a": 5.631, "c": 27.176}, "sites": [["Ba", "6c", 0, 0, 0.1244], ["La", "6c", 0, 0, 0.3739], ["Mg", "3a", 0, 0, 0], ["Ti", "3b", 0, 0, 0.5], ["Ti", "6c", 0, 0, 0.2526], ["O", "18h", 0.158, 0.842, 0.7068], ["O", "18h", 0.1618, 0.8382, 0.4565]], "relaxed_in": "r²SCAN", "starting_structure": "a calculated one from the Materials Project"}, "values": {"refractive_index_at_long_wavelengths": 2.21, "electronic_permittivity": 4.87, "refractive_index_at_589_nm": 2.28, "refractive_index_at_589_nm_by_polarisation": {"across c": 2.27, "along c": 2.29}, "birefringence_at_long_wavelengths": 0.024, "birefringence_at_589_nm": 0.026, "abbe_number": 24, "onset_of_direct_absorption_at_1_per_μm_eV": 4.05, "onset_above_band_gap_eV": 0.12, "onset_of_direct_absorption_at_10_per_μm_eV": 4.37, "direct_absorption_at_589_nm_per_μm": 0, "efficiency_of_an_ideal_solar_cell_0.5_μm_thick_by_direct_absorption_percent": 0.0}, "ground_state": {"method": "r²SCAN", "program": "dft", "energy_above_hull_meV_per_atom": 23, "magnetic_order": "none"}, "notes_on_the_results": {"notes": ["Every transition is moved up by 1.08 eV, which makes the least direct gap 3.93 eV, as in HSE06. That is also its band gap.", "The transition across r²SCAN's least direct gap, at Γ, is forbidden or nearly so: its Kane energy 2|p|²/m is under 0.01 eV. The first transition at that point whose mean Kane energy is 1 eV or more lies 0.12 eV higher.", "The polarisations' onsets lie close together: their spread, from where one reaches 1 per μm to where all do, is 0.03 eV.", "Up to 11 eV, the mean ε₂, smoothed by 0.1 eV, has peaks of 6.6 at 5.7 eV, 4.9 at 7.2 eV, 6.2 at 8.7 eV and 5.8 at 9.5 eV.", "The remaining notes are on the crystal's structure and ground state.", "Another structure of this formula, one from the Materials Project in space group P-1, lies 14 meV per atom below the crystal."]}, "run_times": {"this_property": ["HSE06 single point (20 atoms, 32 k-points): 10 s on 16 vCPUs (AMD EPYC).", "r²SCAN single point with independent-particle optics (20 atoms, 64 k-points, 185 bands, k·p interpolation between the k-points): 72 s on 4 vCPUs (AMD EPYC).", "r²SCAN single point with independent-particle optics (20 atoms, 64 k-points, 1 k-point for the optics, 80 empty bands): 21 s on 4 vCPUs (AMD EPYC).", "Together these used 8.9 vCPU-minutes."]}}